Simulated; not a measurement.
{"formula": "Pd2AuSb", "space_group": "P4/mmm", "property": "relaxed structure and formation energy", "method": {"name": "r²SCAN", "program": "our DFT code", "known_error": "On compounds other than oxides and halides in our tests, it missed measured formation enthalpies by 0.06 eV per atom and volumes by 1.6% on average. Its competing phases and elements may have used any of our builds. Put on one zero, their energies agreed within 0.13 meV per atom in nine of ten, but about one magnetic run in fifty ended in another state."}, "notes": ["A learned potential took the relaxation's first steps, and DFT finished it. No distortion of lower symmetry was looked for, except any that an order of spins or orbitals brings, so the crystal may be unstable against one.", "The values with spin–orbit coupling rest on a further run, with no atom moved. All the others leave it out. In our tests on six compounds, our DFT code and VASP differed by 0.01 eV per atom on average in the coupling's effect on the formation energy.", "The hull is built from a list of measured and predicted phases of these elements, in the same method. Most of those were relaxed by a learned potential and then loosely by DFT, which in a few left the potential's cell as it was.", "In our tests the cohesive energies of 22 transition metals missed by 0.4 eV per atom on average, and a compound carries its elements' errors in proportion.", "The states at the Fermi level are averaged over about 0.1 eV.", "The formation energy is relative to fcc Pd (ferromagnetic in r²SCAN, unlike the real metal; the moments lower that metal by about 10 meV per Pd atom), fcc Au and rhombohedral Sb.", "Our list of phases has no other structure of this formula, so none was compared."], "values": {"formation_energy_eV_per_atom": -0.229, "energy_above_hull_meV_per_atom": 106, "cohesive_energy_eV_per_atom": 3.77, "band_gap_eV": 0.0, "states_at_fermi_level_per_eV_per_atom": 0.36, "unenhanced_sommerfeld_coefficient_mJ_per_K2_per_mol_of_atoms": 0.86, "density_g_per_cm3": 12.62, "volume_Å3_per_atom": 17.48, "magnetic_order": "none", "formation_energy_with_spin_orbit_eV_per_atom": -0.219, "band_gap_with_spin_orbit_eV": 0.0, "states_at_fermi_level_with_spin_orbit_per_eV_per_atom": 0.37, "dimensions_of_bonding": 3, "is_polar": false, "nearest_neighbours_Å": {"Pd–Sb": 2.84, "Pd–Au": 2.86}, "neighbours": {"Pd": "4 Sb at 2.84 Å, 4 Au at 2.86 Å and 2 Pd at 2.90 and 2.96 Å", "Au": "8 Pd at 2.86 Å and 2 Sb at 2.93 Å", "Sb": "8 Pd at 2.84 Å and 2 Au at 2.93 Å"}, "shortest_distances_of_other_pairs_Å": {"Au–Au": 3.45, "Sb–Sb": 3.45}, "lowest_mixture_of_other_formulas": [{"formula": "Pd2Sb", "space_group": "Cmc2_1", "share_of_atoms": 0.75, "formation_energy_eV_per_atom": -0.446, "structure_is_from": "the Materials Project"}, {"formula": "Au", "share_of_atoms": 0.25}], "energy_above_that_mixture_meV_per_atom": 106}, "structure": {"cell": {"a": 3.453, "c": 5.863}, "sites": [["Pd", "2g", 0, 0, 0.2526], ["Au", "1c", 0.5, 0.5, 0], ["Sb", "1d", 0.5, 0.5, 0.5]], "relaxed_in": "r²SCAN", "before_relaxation": {"source": "a calculated one from the Alexandria database", "space_group": "P4/mmm", "cell": {"a": 3.481, "c": 5.933}, "sites": [["Pd", "2g", 0, 0, 0.2529], ["Au", "1c", 0.5, 0.5, 0], ["Sb", "1d", 0.5, 0.5, 0.5]]}}, "notes_on_the_results": {"notes": ["No lower state came from starting with parallel spins."]}, "run_times": {"relaxation_and_ground_state": ["The learned potential PET-MAD, first guess at the structure, which DFT may not use (4 atoms): 11 s on 4 vCPUs (Intel Xeon).", "Our DFT code, r²SCAN single point, 4 runs (4 atoms): from 6 s (432 k-points, light settings) to 10 s (432 k-points, spin-polarised, light settings) on 4 vCPUs, summing to 31 s.", "Our DFT code, r²SCAN relaxation (4 atoms, 512 k-points, 6 steps): 14 s on 4 vCPUs (Intel Xeon).", "Our DFT code, r²SCAN relaxation (4 atoms, 3,072 k-points, 6 steps): 7 s on 16 vCPUs (AMD EPYC).", "Our DFT code, r²SCAN single point with band energies (4 atoms, 640 k-points, bands at 288 k-points): 12 s on 4 vCPUs (Intel Xeon).", "Our DFT code, r²SCAN single point with density of states (4 atoms, 2,000 k-points): 19 s on 4 vCPUs (Intel Xeon).", "Our DFT code, r²SCAN+SOC single point with density of states (4 atoms, 2,000 k-points): 15 s on 16 vCPUs (AMD EPYC).", "Together these used 12 vCPU-minutes."]}}